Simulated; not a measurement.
{"formula": "CsZnCrTe3", "space_group": "P2_1/m", "property": "relaxed structure and formation energy", "method": {"name": "r²SCAN+rVV10", "program": "dft"}, "notes": ["A learned potential took the relaxation's first steps, and DFT finished it. No distortion of lower symmetry was looked for, except any that an order of spins or orbitals brings, so the crystal may be unstable against one.", "The values with spin–orbit coupling rest on a further run, with no atom moved and the spins started along c. All the others leave it out.", "The hull is built from a list of measured and predicted phases of these elements, in the same method. Most of those were relaxed by a learned potential and then loosely by DFT, which in a few left the potential's cell as it was.", "In our tests the cohesive energies of 22 transition metals missed by 0.4 eV per atom on average, and a compound carries its elements' errors in proportion.", "A label such as Te1 counts that element's sites, in the structure's order.", "Our list of phases has no other structure of this formula, so none was compared.", "Without a U, the gap in r²SCAN+rVV10 of a compound with moments on an open d shell can be several times too narrow.", "With spin–orbit coupling a gap in r²SCAN+rVV10 is usually too narrow, so it needn't be nearer the real one than the gap without.", "r²SCAN+rVV10 can choose the wrong magnetic order, or give one to a crystal that really has none."], "caution": "Some of these results are doubtful; see the notes after them.", "structure": {"cell": {"a": 9.599, "b": 4.176, "c": 10.629, "beta": 113.46}, "sites": [["Cs", "2e", 0.2263, 0.25, 0.2543], ["Zn", "2e", 0.0764, 0.25, 0.6056], ["Cr", "2e", 0.6694, 0.25, 0.1401], ["Te", "2e", 0.1348, 0.25, 0.8647], ["Te", "2e", 0.5208, 0.25, 0.8631], ["Te", "2e", 0.7742, 0.25, 0.4384]], "relaxed_in": "r²SCAN+rVV10", "before_relaxation": {"source": "a calculated one from the Alexandria database", "space_group": "P2_1/m", "cell": {"a": 9.755, "b": 4.23, "c": 10.843, "beta": 114.21}, "sites": [["Cs", "2e", 0.2224, 0.25, 0.2496], ["Zn", "2e", 0.0772, 0.25, 0.6026], ["Cr", "2e", 0.6669, 0.25, 0.1418], ["Te", "2e", 0.1412, 0.25, 0.8613], ["Te", "2e", 0.5213, 0.25, 0.8673], ["Te", "2e", 0.7718, 0.25, 0.4365]]}}, "values": {"formation_energy_eV_per_atom": -0.723, "energy_above_hull_meV_per_atom": 29, "cohesive_energy_eV_per_atom": 3.01, "band_gap_eV": 0.59, "gap_is_direct": false, "least_direct_gap_eV": 0.76, "density_g_per_cm3": 5.38, "volume_Å3_per_atom": 32.57, "magnetic_order": "ferromagnetic", "kind_of_order_is_decided_in_this_method": false, "net_moment_μB_per_formula_unit": 3.0, "formation_energy_with_spin_orbit_eV_per_atom": -0.716, "band_gap_with_spin_orbit_eV": 0.39, "dimensions_of_bonding": 3, "is_polar": false, "nearest_neighbours_Å": {"Zn–Te": 2.58, "Cr–Te": 2.71, "Cs–Te": 3.77}, "neighbours": {"Cs": "7 Te (2 at 3.77, 2 at 3.81 and 3 at 3.88 Å)", "Zn": "4 Te (1 at 2.58, 2 at 2.68 and 1 at 2.73 Å) and 2 Zn at 2.99 Å [ZnTe₄ tetrahedron, angles 103 to 115°]", "Cr": "6 Te at 2.71 to 2.92 Å [CrTe₆ octahedron, angles 83 to 98°]", "Te1": "1 Zn at 2.58 Å, 2 Cr at 2.82 Å and 3 Cs (2 at 3.81 and 1 at 3.88 Å)", "Te2": "3 Cr (1 at 2.71 and 2 at 2.77 Å) and 2 Cs at 3.77 Å", "Te3": "3 Zn (2 at 2.68 and 1 at 2.73 Å), 1 Cr at 2.92 Å and 2 Cs at 3.88 Å"}, "shortest_distances_of_other_pairs_Å": {"Zn–Cr": 3.52}, "lowest_mixture_of_other_formulas": [{"formula": "CsCr3Te5", "space_group": "C2/m", "share_of_atoms": 0.5, "formation_energy_eV_per_atom": -0.646, "structure_is_by_analogy": true}, {"formula": "Cs2Zn3Te4", "space_group": "Ibam", "share_of_atoms": 0.5, "formation_energy_eV_per_atom": -0.86, "structure_is_by_analogy": true}], "energy_above_that_mixture_meV_per_atom": 29}, "notes_on_the_results": {"notes": ["Through its 4 Te, Zn shares edges with 2 Zn and 2 Cr, and corners with 2 Zn (Zn–Te–Zn 103°) and 1 Cr. Through its 6 Te, Cr shares edges with 2 Zn and 4 Cr, and a corner with 1 Zn. That count leaves out Cs.", "The formation energy is relative to bcc Cs, hcp Zn, antiferromagnetic bcc Cr and trigonal Te.", "The magnetic order is undecided, since the lowest states are too close to rank with confidence.", "The gap depends on the order: in r²SCAN+rVV10 and on the same k-points, another state, with opposed spins and no net moment, has a gap that is 0.10 eV wider.", "The band gap is indirect, from Γ to the zone-boundary point k = (0, 0, 0.5). Both edges of the gap belong to the majority spin. The least direct gap within one spin lies at the zone-boundary point k = (0, 0, 0.5). Here k is in the reciprocal axes of the conventional cell."], "on_the_method": {"known_error": "On compounds with a large volume per atom in our tests, it missed measured formation enthalpies by 0.06 eV per atom and volumes by 1.7% on average. Its competing phases and elements may have used any of our builds. Put on one zero, their energies agreed within 0.13 meV per atom in nine of ten, but about one magnetic run in fifty ended in another state."}}, "run_times": {"relaxation_and_ground_state": ["The learned potential PET-OMat, first guess at the structure, which DFT may not use (12 atoms): 10 s on 4 vCPUs (AMD EPYC).", "r²SCAN+rVV10 single point (12 atoms, 24 k-points, spin-polarised): 25 s on 4 vCPUs (Intel Xeon).", "r²SCAN+rVV10 single point, 19 runs (spin-polarised): from 8 s (12 atoms, 60 k-points, light settings) to 56 s (48 atoms, 21 k-points, light settings) on 16 vCPUs, summing to 5.8 min.", "r²SCAN+rVV10 relaxation (12 atoms, 63 k-points, spin-polarised, 5 steps): 36 s on 16 vCPUs (Intel Xeon).", "r²SCAN+rVV10 single point with band energies, 4 runs (12 atoms, spin-polarised): from 12 s (36 k-points, bands at 14 k-points) to 37 s (120 k-points, bands at 118 k-points) on 16 vCPUs (Intel Xeon), summing to 1.8 min.", "r²SCAN+rVV10+SOC single point with band energies, 2 runs (12 atoms, 36 k-points): 30 s (bands at 14 k-points) and 34 s (with a search for the band edges over many further k-points) on 16 vCPUs (Intel Xeon).", "Together these used 2.5 vCPU-hours."]}}